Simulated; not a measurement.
{"molecule": "InMe3(NCMe)", "what": "The cross section and rate for the ionisation of (acetonitrile)trimethylindium by electrons, with its polarisability, in the gas", "formula": "C5H12InN", "ligands": {"Me": "methyl", "NCMe": "acetonitrile"}, "about": "Each species is calculated as one molecule in vacuum, in its lowest form found. Molecules are chosen to fill series, and some have never been made.", "series": ["The ions of MMe3(NCMe), in the gas", "The ions of In(NCMe)X3, in the gas", "The ions of InMe3L (L neutral), in the gas"], "method": {"structure": "The lowest form found of the neutral, a singlet, from starts that the learned potential OrbMol-v2 proposed. It was relaxed in ωB97X-D3(BJ), in PySCF.", "cross_section": "The binary-encounter-Bethe (BEB) model of Kim and Rudd (Phys. Rev. A 50, 3954), a formula with no fitted constant, on the binding and kinetic energies of Hartree–Fock orbitals from PySCF 2.15.1. Those are in def2-TZVP. The level with the largest share (100%) of the orbital that ωB97X-D3(BJ)'s ion lacks is moved to ωB97M-V's vertical ionisation energy, as is any that lies above that, and the others keep Hartree–Fock's energies, which are often too deep. The rates depend strongly on those levels, so they're rougher than the peak. It's the total over all the ions that a collision gives, but leaves out excitation followed by autoionisation. Orbitals of like energies are listed together. Atoms beyond Ne have that basis uncontracted, and SBKJC core potentials, after Huo and Kim (Chem. Phys. Lett. 319, 576). Ionisation from those cores is left out.", "on_G₀W₀'s_levels": "The same sum, on ωB97X-D3(BJ)'s orbitals in that basis, with their binding energies from PySCF's G₀W₀ (density-fitted, by analytic continuation), and with no level moved. Each estimates a band of the photoelectron spectrum, without spin–orbit coupling, though beyond about 20 eV a real band often breaks up into satellites. Levels that DFT puts deeper than 40 eV only keep DFT's energies, and are marked so. A level's make-up is Löwdin's, in the free atoms' orbitals.", "dipole_and_polarisability": "ωB97M-V without its VV10 term, in PySCF, with all electrons in x2c-TZVPPall and diffuse functions. The polarisability is the electronic part alone, from the dipole in small static fields."}, "checks_against_measurements": ["On 13 measured peak cross sections of main-group molecules (etchants, CO2 and halides of Si, Ga, Ge and Sn), BEB on Hartree–Fock's levels is off by a mean of 1.54 Å² (20.6%), and it misses the limits that were set beforehand (20% in values, 50% in their differences, and 85% of those with the right sign). Its mean signed error is -9.8%, and its largest is 3.71 Å². Its differences between related molecules are 38% off, and 10 of the 11 that are clearly not zero have the right sign. On those 13, BEB on G₀W₀'s levels is off by 22.7%, and misses the limits too. On 7 more (alcohols, oxides of nitrogen and C2H2), which are too few to judge, the two are off by 12.5% and 20.6%, or 16.1% and 19.5% with a rough value for SiMe4.", "The rates, and the cross sections away from the peak, aren't checked.", "On 240 measured photoelectron bands up to 20 eV, of 50 small closed-shell molecules with no metal (matched in order), G₀W₀ is off by a mean of 0.24 eV (1.6%) and at most 1.0 eV, which passes the limit of 3% that was set beforehand. On 58 measured first bands of closed shells, many with heavy atoms, G₀W₀ is off by a mean of 0.15 eV (1.3%) and at most 0.5 eV, which passes the limit of 3% that was set beforehand. Radicals' aren't checked.", "On 16 measured polarisabilities (of hydrides, halides, three metallocenes and OsO4), ωB97M-V is off by a mean of 0.31 Å³ (3.6%), which passes the limit of 6% that was set beforehand, as do its trends. It had no case like this one, so this counts as unchecked."], "vertical_ionisation_energy_eV": {"ωB97M-V": 8.24, "PBE0-D3(BJ)": 7.97, "r²SCAN-D4": 7.82, "B2GP-PLYP-D3(BJ)": 8.12, "CCSD(T)": 8.27}, "Hartree–Fock_orbitals_[binding_eV,kinetic_eV,electrons]": [[8.9, 31.7, 4, "moved to the ionisation energy"], [12.2, 28.7, 2], [13.6, 26.3, 12], [14.0, 34.8, 4], [17.4, 48.1, 2], [17.9, 26.7, 4], [19.9, 41.5, 2], [23.4, 42.9, 4], [23.9, 37.9, 2], [26.3, 115.6, 10], [29.1, 38.4, 2], [34.6, 60.6, 2], [95.5, 89.6, 6], [142.8, 59.7, 2], [305.6, 435.9, 10], [424.9, 602.0, 2]], "BEB_cross_section_Å²": {"10 eV": 0.759, "12 eV": 1.58, "15 eV": 3.49, "20 eV": 7.72, "30 eV": 13.8, "50 eV": 19.0, "70 eV": 20.1, "100 eV": 19.6, "200 eV": 15.6, "500 eV": 9.29, "1000 eV": 5.67}, "its_peak": {"eV": 74, "Å²": 20.1}, "BEB_rate_coefficient_for_Maxwellian_electrons_m³_per_s": {"kT = 2 eV": {"value": 8.8e-16, "with_the_methods'_highest_and_lowest_ionisation_energies": [8.6e-16, 1.1e-15]}, "kT = 3 eV": {"value": 5.5e-15, "with_the_methods'_highest_and_lowest_ionisation_energies": [5.4e-15, 6.5e-15]}, "kT = 5 eV": {"value": 3e-14, "with_the_methods'_highest_and_lowest_ionisation_energies": [3e-14, 3.3e-14]}, "kT = 10 eV": {"value": 1.4e-13, "with_the_methods'_highest_and_lowest_ionisation_energies": [1.4e-13, 1.5e-13]}}, "on_G₀W₀'s_levels": {"G₀W₀_levels_[binding_eV,kinetic_eV,electrons,make-up]": [[8.4, 33.0, 4, "77% C 2p"], [11.4, 32.7, 2, "53% C 2p, 24% In 5s"], [12.9, 26.2, 12, "58% C 2p, 38% H 1s"], [13.6, 38.5, 4, "48% N 2p, 39% C 2p"], [15.3, 47.2, 2, "52% N 2p"], [17.0, 27.4, 4, "63% C 2p, 27% H 1s"], [18.3, 41.1, 2, "53% C 2p"], [20.5, 49.0, 4, "41% C 2s, 35% H 1s"], [20.9, 42.7, 2, "44% C 2s, 35% H 1s"], [22.6, 120.0, 4, "99% In 4d"], [22.8, 105.0, 6, "84% In 4d"], [25.9, 39.8, 2, "47% C 2s, 24% C 2p"], [29.7, 61.5, 2, "42% N 2s, 30% C 2s"], [83.4, 89.9, 6, "100% In 4p", "DFT's"], [126.5, 60.5, 2, "98% In 4s", "DFT's"], [279.6, 435.5, 10, "99% C 1s", "DFT's"], [393.4, 601.3, 2, "99% N 1s", "DFT's"]], "BEB_cross_section_Å²": {"10 eV": 0.63, "12 eV": 1.46, "15 eV": 3.89, "20 eV": 8.56, "30 eV": 15.4, "50 eV": 20.9, "70 eV": 21.9, "100 eV": 21.3, "200 eV": 17.0, "500 eV": 10.1, "1000 eV": 6.14}, "its_peak": {"eV": 72, "Å²": 22.0}, "BEB_rate_coefficient_for_Maxwellian_electrons_m³_per_s": {"kT = 2 eV": 8.5e-16, "kT = 3 eV": 5.7e-15, "kT = 5 eV": 3.3e-14, "kT = 10 eV": 1.6e-13}, "agreement": "Its first level, at 8.42 eV, is 1% above ωB97M-V's vertical ionisation energy without its spin–orbit shift. Its peak is 9% above that on Hartree–Fock's levels, and its rate at kT = 3 eV is 3% above theirs."}, "in_ωB97M-V": {"dipole_moment_D": 6.87, "mean_polarisability_Å³": 16.4}, "atoms_in_ωB97X-D3(BJ)_Å": "In 0.000 0.000 0.000; C 1.596 -1.101 -0.958; H 1.851 -2.006 -0.382; H 1.306 -1.425 -1.971; H 2.511 -0.491 -1.038; C -2.047 -0.635 -0.295; H -2.753 0.185 -0.087; H -2.300 -1.470 0.380; H -2.213 -0.982 -1.327; C 0.467 1.316 1.653; H 1.421 1.842 1.488; H -0.323 2.069 1.798; H 0.561 0.747 2.593; C -0.146 3.702 -3.477; C -0.105 2.634 -2.479; N -0.074 1.798 -1.697; H -0.171 4.678 -2.973; H 0.747 3.646 -4.115; H -1.045 3.592 -4.100", "run_times": ["ωB97X-D3(BJ) relaxations of a neutral species, with its vibrations, and its single points in four functionals and with spin–orbit coupling, and its ions at that structure, its Hartree–Fock orbitals and its dipole in small fields, in PySCF (19 atoms): 646 s on 8 vCPUs (AMD EPYC).", "ωB97X-D3(BJ) single points of a neutral and its cation, with the neutral's Hartree–Fock orbitals and G0W0 levels, in PySCF (19 atoms): 181 s on 8 vCPUs (AMD EPYC)."]}